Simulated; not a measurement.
{"series": "Ions by the loss of X from Al(iBu)X2, in the gas", "what_changes": "the ligand X", "about": "These values are gathered from the members' own records, and the series may have further members that aren't given here. A pair of members is compared in the methods that have both. The methods disagree on it if two put it in opposite orders, each by more than any stated margin, and it's otherwise too close to tell if one is within that margin. Signs are counted likewise. A percentage is null where the mean size is within the margin. Agreement between methods doesn't show that they're right.", "quantities": [{"quantity": "the threshold at 0 K of dissociative attachment, with the electron on what is lost, in eV", "methods_and_checks": ["A threshold is the least energy that an electron has to bring for the parts at rest, with no barrier or resonance calculated, and a negative one means that the step gives out energy. Single points in PySCF, in a triple-zeta basis with diffuse functions (quadruple zeta for CCSD(T)), on ωB97X-D3(BJ) structures, with a shared spin–orbit shift and, unless the value is vertical, zero-point energy. A member may never have been made. Each ion has the lowest form that any start reached. Other isomers weren't searched for, and may lie lower. Thresholds of attachment aren't checked against measurements."], "members": [{"member": "e⁻ + AlH2(iBu) → AlH(iBu) + H⁻ (X = H)", "ωB97M-V": 2.89, "PBE0-D3(BJ)": 2.78, "r²SCAN-D4": 2.72, "B2GP-PLYP-D3(BJ)": 2.99, "CCSD(T)": 2.88}, {"member": "e⁻ + AlMe2(iBu) → AlMe(iBu) + CH3⁻ (X = Me)", "ωB97M-V": 3.59, "PBE0-D3(BJ)": 3.44, "r²SCAN-D4": 3.37, "B2GP-PLYP-D3(BJ)": 3.5, "CCSD(T)": 3.49}, {"member": "e⁻ + Al(iBu)Cl2 → Al(iBu)Cl + Cl⁻ (X = Cl)", "ωB97M-V": 1.59, "PBE0-D3(BJ)": 1.43, "r²SCAN-D4": 1.44, "B2GP-PLYP-D3(BJ)": 1.53, "CCSD(T)": 1.58}], "agreement": {"margin": 0.05, "all methods": {"on_each_member's_sign": {"agree": 3, "disagree": 0}, "on_each_pair's_order": {"agree": 3, "disagree": 0}}, "PBE0-D3(BJ) against ωB97M-V": {"on_each_member's_sign": {"agree": 3, "disagree": 0}, "on_each_pair's_order": {"agree": 3, "disagree": 0}, "mean_difference": -0.14, "mean_absolute_difference_as_percent_of_the_mean_size": 5.2, "mean_absolute_difference_in_changes_between_members_as_percent_of_their_mean_size": 2.5}, "r²SCAN-D4 against ωB97M-V": {"on_each_member's_sign": {"agree": 3, "disagree": 0}, "on_each_pair's_order": {"agree": 3, "disagree": 0}, "mean_difference": -0.18, "mean_absolute_difference_as_percent_of_the_mean_size": 6.7, "mean_absolute_difference_in_changes_between_members_as_percent_of_their_mean_size": 3.5}, "B2GP-PLYP-D3(BJ) against ωB97M-V": {"on_each_member's_sign": {"agree": 3, "disagree": 0}, "on_each_pair's_order": {"agree": 3, "disagree": 0}, "mean_difference": -0.0167, "mean_absolute_difference_as_percent_of_the_mean_size": 3.1, "mean_absolute_difference_in_changes_between_members_as_percent_of_their_mean_size": 9.5}, "CCSD(T) against ωB97M-V": {"on_each_member's_sign": {"agree": 3, "disagree": 0}, "on_each_pair's_order": {"agree": 3, "disagree": 0}, "mean_difference": -0.04, "mean_absolute_difference_as_percent_of_the_mean_size": 1.5, "mean_absolute_difference_in_changes_between_members_as_percent_of_their_mean_size": 4.5}}}, {"quantity": "the threshold at 0 K of dissociative ionisation, in eV", "methods_and_checks": ["A threshold is the least energy that an electron has to bring for the parts at rest, with no barrier or resonance calculated, and a negative one means that the step gives out energy. Single points in PySCF, in a triple-zeta basis with diffuse functions (quadruple zeta for CCSD(T)), on ωB97X-D3(BJ) structures, with a shared spin–orbit shift and, unless the value is vertical, zero-point energy. A member may never have been made. Each ion has the lowest form that any start reached. Other isomers weren't searched for, and may lie lower. The check that follows covers only the members that are marked as within it. On 16 measured thresholds of dissociative ionisation (of halomethanes, three hydrides and three carbonyls), ωB97M-V is off by a mean of 0.25 eV (2.1%), which passes the limit of 3% that was set beforehand, as do its trends."], "members": [{"member": "e⁻ + AlH2(iBu) → AlH(iBu)⁺ + H + 2 e⁻ (X = H)", "ωB97M-V": 9.63, "PBE0-D3(BJ)": 9.53, "r²SCAN-D4": 9.62, "B2GP-PLYP-D3(BJ)": 9.64, "CCSD(T)": 9.77}, {"member": "e⁻ + AlMe2(iBu) → AlMe(iBu)⁺ + CH3 + 2 e⁻ (X = Me)", "ωB97M-V": 9.26, "PBE0-D3(BJ)": 9.18, "r²SCAN-D4": 9.11, "B2GP-PLYP-D3(BJ)": 9.24, "CCSD(T)": 9.38}], "agreement": {"margin": 0.05, "all methods": {"on_each_member's_sign": {"agree": 2, "disagree": 0}, "on_each_pair's_order": {"agree": 1, "disagree": 0}}, "PBE0-D3(BJ) against ωB97M-V": {"on_each_member's_sign": {"agree": 2, "disagree": 0}, "on_each_pair's_order": {"agree": 1, "disagree": 0}, "mean_difference": -0.09, "mean_absolute_difference_as_percent_of_the_mean_size": 1.0, "mean_absolute_difference_in_changes_between_members_as_percent_of_their_mean_size": 5.4}, "r²SCAN-D4 against ωB97M-V": {"on_each_member's_sign": {"agree": 2, "disagree": 0}, "on_each_pair's_order": {"agree": 1, "disagree": 0}, "mean_difference": -0.08, "mean_absolute_difference_as_percent_of_the_mean_size": 0.8, "mean_absolute_difference_in_changes_between_members_as_percent_of_their_mean_size": 37.8}, "B2GP-PLYP-D3(BJ) against ωB97M-V": {"on_each_member's_sign": {"agree": 2, "disagree": 0}, "on_each_pair's_order": {"agree": 1, "disagree": 0}, "mean_difference": -0.005, "mean_absolute_difference_as_percent_of_the_mean_size": 0.2, "mean_absolute_difference_in_changes_between_members_as_percent_of_their_mean_size": 8.1}, "CCSD(T) against ωB97M-V": {"on_each_member's_sign": {"agree": 2, "disagree": 0}, "on_each_pair's_order": {"agree": 1, "disagree": 0}, "mean_difference": 0.13, "mean_absolute_difference_as_percent_of_the_mean_size": 1.4, "mean_absolute_difference_in_changes_between_members_as_percent_of_their_mean_size": 5.4}}}, {"quantity": "the threshold at 0 K of dissociative attachment, with the electron on what remains, in eV", "methods_and_checks": ["A threshold is the least energy that an electron has to bring for the parts at rest, with no barrier or resonance calculated, and a negative one means that the step gives out energy. Single points in PySCF, in a triple-zeta basis with diffuse functions (quadruple zeta for CCSD(T)), on ωB97X-D3(BJ) structures, with a shared spin–orbit shift and, unless the value is vertical, zero-point energy. A member may never have been made. Each ion has the lowest form that any start reached. Other isomers weren't searched for, and may lie lower. Thresholds of attachment aren't checked against measurements."], "members": [{"member": "e⁻ + AlH2(iBu) → AlH(iBu)⁻ + H (X = H)", "ωB97M-V": 2.56, "PBE0-D3(BJ)": 2.43, "r²SCAN-D4": 2.5, "B2GP-PLYP-D3(BJ)": 2.57, "CCSD(T)": 2.49}, {"member": "e⁻ + AlMe2(iBu) → AlMe(iBu)⁻ + CH3 (X = Me)", "ωB97M-V": 2.61, "PBE0-D3(BJ)": 2.51, "r²SCAN-D4": 2.42, "B2GP-PLYP-D3(BJ)": 2.55, "CCSD(T)": 2.46}], "agreement": {"margin": 0.05, "all methods": {"on_each_member's_sign": {"agree": 2, "disagree": 0}, "on_each_pair's_order": {"agree": 0, "disagree": 1}}, "PBE0-D3(BJ) against ωB97M-V": {"on_each_member's_sign": {"agree": 2, "disagree": 0}, "on_each_pair's_order": {"agree": 0, "disagree": 0, "too_close_to_tell": 1}, "mean_difference": -0.115, "mean_absolute_difference_as_percent_of_the_mean_size": 4.4, "mean_absolute_difference_in_changes_between_members_as_percent_of_their_mean_size": null}, "r²SCAN-D4 against ωB97M-V": {"on_each_member's_sign": {"agree": 2, "disagree": 0}, "on_each_pair's_order": {"agree": 0, "disagree": 0, "too_close_to_tell": 1}, "mean_difference": -0.125, "mean_absolute_difference_as_percent_of_the_mean_size": 4.8, "mean_absolute_difference_in_changes_between_members_as_percent_of_their_mean_size": null}, "B2GP-PLYP-D3(BJ) against ωB97M-V": {"on_each_member's_sign": {"agree": 2, "disagree": 0}, "on_each_pair's_order": {"agree": 0, "disagree": 0, "too_close_to_tell": 1}, "mean_difference": -0.025, "mean_absolute_difference_as_percent_of_the_mean_size": 1.4, "mean_absolute_difference_in_changes_between_members_as_percent_of_their_mean_size": null}, "CCSD(T) against ωB97M-V": {"on_each_member's_sign": {"agree": 2, "disagree": 0}, "on_each_pair's_order": {"agree": 0, "disagree": 0, "too_close_to_tell": 1}, "mean_difference": -0.11, "mean_absolute_difference_as_percent_of_the_mean_size": 4.3, "mean_absolute_difference_in_changes_between_members_as_percent_of_their_mean_size": null}}}]}